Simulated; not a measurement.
{"formula": "SrAsO3", "space_group": "P1", "property": "band gap", "method": {"name": "HSE06, without phonons or spin–orbit coupling, but for the values that name the coupling", "program": "dft"}, "notes": ["Coordinates of k are in the reciprocal axes of the conventional cell."], "caution": "The crystal's structure or ground state is in some doubt; see the notes after the results.", "values": {"band_gap_eV": 4.8, "gap_type": "indirect", "valence_top_at": "zone-boundary point k = (0.5, −0.5, 0)", "conduction_bottom_at": "zone-boundary point k = (0, 0, 0.5)", "least_direct_gap_eV": 5.2, "least_direct_gap_at": "zone-boundary point k = (0, 0, 0.5)", "band_gap_with_spin_orbit_eV": 4.8}, "structure": {"cell": {"a": 4.743, "b": 5.634, "c": 6.887, "alpha": 106.59, "beta": 106.83, "gamma": 90.72}, "sites": [["Sr", "1a", 0, 0, 0], ["Sr", "1a", -0.1664, 0.3217, 0.5429], ["As", "1a", 0.3063, 0.8351, 0.5281], ["As", "1a", 0.469, 0.4865, 0.0975], ["O", "1a", 0.0909, 0.9819, 0.369], ["O", "1a", 0.142, 0.7362, 0.6798], ["O", "1a", 0.107, 0.4039, 0.9397], ["O", "1a", 0.3961, 0.5596, 0.3771], ["O", "1a", 0.6155, 0.0241, 0.6734], ["O", "1a", 0.5835, 0.2078, 0.1355]], "relaxed_in": "r²SCAN", "starting_structure": "a calculated one from the Open Quantum Materials Database"}, "ground_state": {"method": "r²SCAN", "program": "dft", "energy_above_hull_meV_per_atom": 68, "band_gap_eV": 3.89, "magnetic_order": "none"}, "notes_on_the_results": {"notes": ["Spin–orbit coupling doesn't change the gap in r²SCAN on this structure, and so is taken not to change HSE06's.", "The remaining notes are on the crystal's structure and ground state.", "The crystal's relaxation moved far from the starting structure."], "on_the_method": {"known_error": "In our tests on crystals other than halides to which it gave 4 to 6 eV, HSE06 missed 14 measured band gaps by 0.4 eV on average, nearly always too narrow, and 28 edges of absorption by as much, either way."}}, "run_times": {"this_property": ["HSE06 single point with band energies (10 atoms, 36 k-points, bands at 7 k-points): 27 s on 16 vCPUs (AMD EPYC).", "r²SCAN+SOC single point with band energies (10 atoms, 60 k-points, with a search for the band edges over many further k-points): 36 s on 16 vCPUs (AMD EPYC).", "Together these used 17 vCPU-minutes.", "Of these, the runs added for a study of the band edges with spin–orbit coupling (methods run: r²SCAN+SOC) used 9.6 vCPU-minutes.", "A calculation may also rest on runs that weren't added for it."]}}